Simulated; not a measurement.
{"formula": "Ag2Hg7P8Br6", "space_group": "C2/m", "property": "refractive index and optical absorption", "method": {"name": "r²SCAN by independent particles, moved to HSE06's gap, without excitons, local fields, phonons or spin–orbit coupling", "program": "dft", "known_error": "In our tests on 54 crystals with direct gaps over 1.2 eV, it missed the refractive index measured below the gap by 3% on average, while Abbe numbers were about a quarter too high, and absorption near the edge was often only half the measured."}, "notes": ["Local fields, which are strong in a molecule or a molecular ion, would lower the index most along its bonds, and can halve the birefringence. If p, d or f levels of Hg form a band edge, spin–orbit coupling mixes them, which can brighten a weak or forbidden transition, though not one that parity forbids, and can shrink the spread between polarisations.", "The onsets share the error of HSE06's gap. In our tests on 80 compounds of Cu or Ag, HSE06 missed the measured gap by 0.35 eV on average, and was usually too narrow.", "Coordinates of k are in the reciprocal axes of the conventional cell.", "The remaining notes are on the crystal's structure and ground state.", "r²SCAN puts Cu's and Ag's filled d levels too high, so such a compound's gap is typically 0.6 to 1.1 eV too narrow, and can close."], "structure": {"cell": {"a": 12.947, "b": 11.004, "c": 8.174, "beta": 101.17}, "sites": [["Ag", "4e", 0.25, 0.25, 0], ["Hg", "2c", 0, 0, 0.5], ["Hg", "4i", 0.2724, 0, 0.3701], ["Hg", "8j", 0.0511, 0.3186, 0.2637], ["P", "4i", 0.0862, 0, 0.2463], ["P", "4i", 0.4367, 0, 0.568], ["P", "8j", 0.0808, 0.1569, 0.0764], ["Br", "4i", 0.3549, 0, 0.0423], ["Br", "8j", 0.1575, 0.2057, 0.6481]], "relaxed_in": "r²SCAN", "starting_structure": "a measured one from the Crystallography Open Database"}, "values": {"refractive_index_at_long_wavelengths": 2.8, "electronic_permittivity": 7.84, "refractive_index_at_589_nm": 2.97, "refractive_index_at_589_nm_by_polarisation": {"at 14° from c": 2.89, "at 25° from a": 3.04, "along b": 3.2}, "birefringence_at_long_wavelengths": 0.202, "birefringence_at_589_nm": 0.307, "abbe_number": null, "onset_of_direct_absorption_at_1_per_μm_eV": 1.79, "onset_above_band_gap_eV": 0.26, "onset_of_direct_absorption_at_10_per_μm_eV": 1.99, "direct_absorption_at_589_nm_per_μm": 12, "efficiency_of_an_ideal_solar_cell_0.5_μm_thick_by_direct_absorption_percent": 23.5}, "ground_state": {"method": "r²SCAN", "program": "dft", "energy_above_hull_meV_per_atom": 0, "magnetic_order": "none"}, "notes_on_the_results": {"notes": ["Every transition is moved up by 0.56 eV, which makes the least direct gap 1.64 eV, as in HSE06. The band gap in HSE06 is 1.53 eV, and without phonons nothing is absorbed between the two.", "The transition across r²SCAN's least direct gap, at the zone-boundary point k = (1, 0, −0.5), is forbidden or nearly so: its Kane energy 2|p|²/m is under 0.01 eV. The first transition at that point whose mean Kane energy is 1 eV or more lies 0.99 eV higher.", "Some polarisation reaches 1 per μm at 1.76 eV, and at 1.98 eV all of them do, a spread of 0.22 eV. The first polarisation lies along b and the last nearly perpendicular to the bc plane, 90° apart.", "Up to 9 eV, the mean ε₂, smoothed by 0.1 eV, has peaks of 3.1 at 2.1 eV and 11 at 4.7 eV.", "Light of 589 nm lies above the direct gap, so the index there is the real part of a complex one, which we haven't tested and which can change fast with the wavelength. The mean index doesn't rise from 656 nm to 486, where it is 3.36 and 3.28, so it has no Abbe number.", "Sunlight (AM1.5G) offers 28.1 mA/cm² above the band gap of 1.53 eV, of which a film 500 nm thick on a mirror, with no reflection at its front, absorbs 20.9 by direct transitions. With only the radiative loss of a perfect absorber with that gap, a film's efficiency would be 23.5%."]}, "run_times": {"this_property": ["HSE06 single point with band energies (23 atoms, 32 k-points, bands at 3 k-points): 45 s on 32 vCPUs (AMD EPYC).", "r²SCAN single point with independent-particle optics (23 atoms, 30 k-points, 15-point k-mesh for the optics, 234 bands, k·p interpolation between the k-points): 2.6 min on 4 vCPUs (AMD EPYC).", "r²SCAN single point with independent-particle optics (23 atoms, 30 k-points, 1 k-point for the optics, 35 empty bands): 45 s on 4 vCPUs (AMD EPYC).", "Together these used 37 vCPU-minutes."]}}